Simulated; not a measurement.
{"formula": "Li2FeSi4O10", "space_group": "P-1", "property": "magnetic ground state among collinear orders", "method": {"name": "r²SCAN+U (U = 2.5 eV on Fe)", "program": "dft", "known_error": "On oxides and halides with a U in our tests, it told rightly whether a magnet has a net moment or is an antiferromagnet in 158 of 184, missed measured ordered moments by 0.3 μB on average, and gave an order to 10 of 11 that really have none. Its competing phases and elements may have used any of our builds. Put on one zero, their energies agreed within 0.13 meV per atom in nine of ten, but about one magnetic run in fifty ended in another state."}, "notes": ["The moments are spins alone, and a site's is that within a sphere whose radius is about 0.4 of its atom's shortest bond.", "A label such as O7 counts that element's sites, in the structure's order.", "In our tests on oxides, the gap in r²SCAN with a U missed measured ones by 0.5 eV on average, and was about as often too wide as too narrow."], "caution": "Some of these results are doubtful; see the notes after them.", "values": {"magnetic_order": "ferromagnetic", "kind_of_order_is_decided_in_this_method": false, "net_moment_μB_per_formula_unit": 4.0, "magnetisation_T": 0.23, "site_moments_μB": {"Fe": 3.37, "O7": 0.05, "O9": 0.03}, "list_of_orders": [{"order": "spins opposed in none of the Fe–Fe pairs at 3.43 Å, all at 4.83 Å, all at 5.32 Å and all at 7.74 Å", "energy_meV_per_magnetic_atom": -0.2}, {"order": "spins opposed in none of the Fe–Fe pairs at 3.43 Å, all at 4.83 Å, all at 5.32 Å and none at 7.74 Å", "energy_meV_per_magnetic_atom": -0.2}, {"order": "spins opposed in none of the Fe–Fe pairs at 3.43 Å, all at 4.83 Å, none at 5.32 Å and all at 7.74 Å", "energy_meV_per_magnetic_atom": -0.1}, {"order": "spins opposed in none of the Fe–Fe pairs at 3.43 Å, all at 4.83 Å, none at 5.32 Å and none at 7.74 Å", "energy_meV_per_magnetic_atom": -0.1}, {"order": "parallel spins", "energy_meV_per_magnetic_atom": 0}, {"order": "spins opposed in all of the Fe–Fe pairs at 3.43 Å, all at 4.83 Å, none at 5.32 Å and all at 7.74 Å", "energy_meV_per_magnetic_atom": 1.8}]}, "structure": {"cell": {"a": 6.803, "b": 7.574, "c": 9.491, "alpha": 69, "beta": 78.88, "gamma": 63.83}, "sites": [["Li", "2i", 0.1053, 0.2036, 0.4034], ["Li", "2i", 0.3369, 0.3026, 0.9631], ["Fe", "2i", 0.4182, 0.7997, 0.574], ["Si", "2i", 0.0923, 0.7688, 0.8557], ["Si", "2i", 0.2233, 0.5633, 0.1814], ["Si", "2i", 0.2232, 0.1344, 0.7376], ["Si", "2i", 0.3309, 0.901, 0.2212], ["O", "2i", 0.0169, 0.3516, 0.737], ["O", "2i", 0.1786, 0.1346, 0.1128], ["O", "2i", 0.1665, 0.6998, 0.7089], ["O", "2i", 0.1578, 0.9504, 0.8541], ["O", "2i", 0.1935, 0.5724, 0.0088], ["O", "2i", 0.2545, 0.885, 0.3916], ["O", "2i", 0.2983, 0.1122, 0.5733], ["O", "2i", 0.3389, 0.7215, 0.159], ["O", "2i", 0.3607, 0.3306, 0.2718], ["O", "2i", 0.4157, 0.1266, 0.8237]], "relaxed_in": "r²SCAN+U (U = 2.5 eV on Fe)", "starting_structure": "a calculated one from the Materials Project"}, "ground_state": {"method": "r²SCAN+U", "program": "dft", "energy_above_hull_meV_per_atom": 52}, "notes_on_the_results": {"notes": ["By their coarse meshes of k-points, the list's energies can be several meV off.", "The magnetic order is undecided, since the lowest states are too close to rank with confidence. One of them has opposed spins and no net moment, and the values are for another.", "No state is clearly lower than this one, of those found from 17 collinear starts. The list's distances and energies, per Fe, are from rougher runs with fewer k-points, on the structure relaxed from parallel spins. With the full k-points, and relaxed only where that promised a gain, the best other state lies 0.2 meV per Fe lower. That is so slight that parallel spins are shown by convention. The gap depends on the order: in r²SCAN+U and on the same k-points, another state, with opposed spins and no net moment, has a gap that is 0.07 eV wider. In the rougher runs, an opposed order at +1.8 meV per Fe has a gap in r²SCAN+U that is 0.16 eV wider than parallel spins'. The list leaves out further states, from −0.1 up.", "The electrons with a U may settle in several states, and this is the lowest that a search found in this cell."]}}